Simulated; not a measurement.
{"formula": "BiSbTe3", "space_group": "P2/m", "property": "a dopant's or impurity's charge states, levels and formation energy", "of": {"defect": "Rh on Bi's site"}, "series": ["Guests on Bi's site in BiSbTe3 (P2/m)", "Rh on Bi's site in different crystals"], "results": {"r²SCAN+rVV10": {"method": {"name": "r²SCAN+rVV10 supercell at one k-point, searched from several starting structures in PBEsol, corrected for its size, and set against HSE06's band edges, with the energies of the states that are stable or nearly so from a larger supercell of 100 atoms at four k-points", "program": "VASP 6.6.1 for the supercells and the alignment of the band edges, and our DFT code for the host's permittivities, gap in HSE06 and competing phases, with our own scripts for the search, the relaxations and the size correction", "known_error": "As it's run here, against 33 measured levels of 4d and 5d metals on a site (21 in Si or Ge), this method was 0.18 eV off on average, or 14% of the gap (35% at worst), and mostly too high, where guessing mid-gap is 26% off. Any that it didn't find in the gap (5) count as at its edge. That passed our mark. For impurities of all sorts it missed our pass mark in Ge, since it lacked over a fifth of the levels and it often mistook the change from one guest to another: 29 levels were 24% of the gap off on average, and mostly too high. The tests of the method as it's run here weren't blind: the calculation, and our rules for which values count, were refined after results on those cases had been seen, though nothing was fitted to them. Formation energies were checked only for 8 interstitial 3d metals in Si, and were 0.43 eV (16%) from measured ones on average, and mostly too low.", "formation_energies": "They are VASP's, all raised by 0.02 eV, which is our DFT code's difference from it on single points at a charge of 0, each with its own elements. That is because VASP's PAW files here are lighter."}, "values": {"host_band_gap_in_HSE06_eV": 0.6, "stable_charges": [0], "transition_levels": [], "formation_energy_with_fermi_level_at_valence_band_top_eV": {"0": 1.06, "-1": 1.74, "-2": 2.56}, "formation_energy_with_fermi_level_in_mid_gap_eV": 1.06, "growth_for_these_energies": {"favours_the_defect": "most", "chemical_potentials_from_elements_at_0_K_eV": {"Rh": -1.4, "Bi": -0.61}, "in_equilibrium_with": ["solid Sb₂Te₃ from the Materials Project", "solid Bi₂Te₃ from the Materials Project", "solid Rh₃Te₈ from the Materials Project", "solid RhSbTe from the Materials Project"]}}, "bader_charges": {"method": "Bader's partition of r²SCAN+rVV10's density in our DFT code, on VASP's structures and spins, in units of e. They are usually much smaller than formal charges.", "by_the_cell's_charge": {"0": {"guest": -0.01, "atom_that_it_replaces": 0.77, "nearest_neighbours": [{"element": "Te", "count": 6, "mean_charge": -0.34, "in_the_perfect_crystal": -0.5}]}}}, "second_code": {"method": "Our DFT code repeated the stable states in r²SCAN+rVV10 as single points on VASP's structures and spins, with its own PAW files and its own energies of the elements. It then searched each for a lower electronic state, with the spin free and the atoms held. The structures, the band edges, any change in a larger supercell and any hydrogen-like estimate are taken from the first calculation, so those aren't checked.", "formation_energy_from_the_elements_in_mid_gap": {"VASP_eV": 0.25, "dft_eV": 0.27, "difference_as_percent": 6.3}, "search_by_charge": {"0": "It found no state more than 0.05 eV lower."}}}, "HSE06": {"method": {"name": "HSE06 supercell at one k-point, with the atoms relaxed from where r²SCAN+rVV10 left them after a search in PBEsol, and corrected for its size, with r²SCAN+rVV10's changes of energy in a larger supercell of 100 atoms at four k-points", "program": "Our DFT code, after the semilocal runs in VASP 6.6.1, with our own scripts for the search, the relaxations and the size correction", "known_error": "As it's run here, against 33 measured levels of 4d and 5d metals on a site (21 in Si or Ge), this method was 0.12 eV off on average, or 10% of the gap (32% at worst), and mostly too high, where guessing mid-gap is 26% off. Any that it didn't find in the gap (6) count as at its edge. That passed our mark. For impurities of all sorts it missed our pass mark in Ge, since it lacked over a fifth of the levels and it often mistook the change from one guest to another: 30 levels were 24% of the gap off on average, and mostly too high. The tests of the method as it's run here weren't blind: the calculation, and our rules for which values count, were refined after results on those cases had been seen, though nothing was fitted to them."}, "values": {"host_band_gap_eV": 0.63, "stable_charges": [0], "transition_levels": []}}, "DD-RSH-CAM": {"method": {"name": "DD-RSH-CAM supercell at one k-point, with the atoms relaxed from where r²SCAN+rVV10 left them after a search in PBEsol, and corrected for its size, with r²SCAN+rVV10's changes of energy in a larger supercell of 100 atoms at four k-points", "program": "Our DFT code, after the semilocal runs in VASP 6.6.1, with our own scripts for the search, the relaxations and the size correction", "known_error": "As it's run here, against 31 measured levels of 4d and 5d metals on a site (21 in Si or Ge), this method was 0.17 eV off on average, or 13% of the gap (32% at worst), and mostly too high, where guessing mid-gap is 25% off. Any that it didn't find in the gap (6) count as at its edge. That passed our mark. It gave no value for 2 more. For impurities of all sorts it missed our pass mark in Ge, since it lacked over a fifth of the levels and it often mistook the change from one guest to another: 30 levels were 23% of the gap off on average, and mostly too high. The tests of the method as it's run here weren't blind: the calculation, and our rules for which values count, were refined after results on those cases had been seen, though nothing was fitted to them."}, "values": {"host_band_gap_eV": 0.47, "stable_charges": [0], "transition_levels": []}}}, "agreement": "The functionals r²SCAN+rVV10, HSE06 and DD-RSH-CAM agree that this defect stays neutral, with no donor or acceptor level. These results aren't independent: the hybrids start from r²SCAN+rVV10's structures and spins, or from each other's, and try no other charge, and r²SCAN+rVV10 takes HSE06's band edges.", "formation_energy_from_the_elements_in_mid_gap": {"about": "The guest comes from its element at 0 K, and any atom that it replaces returns to its own, so no compound limits their chemical potentials. The Fermi level is in the middle of HSE06's gap, and each method has its own lowest charge there. The elements have r²SCAN's structures and magnetic orders in each method, but for weak moments and moves worth under 0.05 eV, and any change that r²SCAN found in a larger supercell is added in each. Unless it's noted otherwise, the r²SCAN and rev-vdW-DF2 values are VASP's, shifted by our DFT code's difference from it on single points in r²SCAN. The HSE06 value comes from the same code and supercells as its levels, with no dispersion forces. The rev-vdW-DF2 value comes from single points in VASP on r²SCAN's structures and spins, at each charge within 0.5 eV of the lowest in r²SCAN. HSE06's and rev-vdW-DF2's formation energies haven't been checked against measurements. HSE06's value rests on elemental Rh, and a hybrid is poorly suited to a metal with partly filled d bands.", "r²SCAN+rVV10": {"program": "VASP, shifted towards our DFT code", "charge": 0, "energy_eV": 0.27}, "HSE06": {"program": "our DFT code", "charge": 0, "energy_eV": -0.35, "by_charge_with_fermi_level_at_valence_band_top_eV": {"0": -0.35}}, "rev-vdW-DF2": {"program": "VASP, shifted towards our DFT code", "charge": 0, "energy_eV": 0.33}, "agreement": {"on_the_sign": "they disagree", "spread_eV": 0.68, "spread_as_percent_of_the_mean_size": 215}}, "explaining_quantities": {"about": "These are for the first supercell, and the charges that came out stable, except those whose energy is only an estimate. Each functional relaxes from the last one's structure, and stops once it's predicted to gain under 8 meV more (16 in r²SCAN, after its first step), so distances may be a few hundredths of an Å off its own minimum, or still the last one's. One k-point can split bonds that should be equal, by as much as 6% for a soft centre in a narrow gap, and so a splitting of that size doesn't show a real distortion. A guest's move off its site may be false too. Orbitals are Kohn–Sham ones at the supercell's one k-point, which misses the band edges, and count from that functional's own valence-band top with no correction for the cell's charge, so they aren't transition levels. The nearest atoms needn't all be bonded.", "host_band_edges_on_r²SCAN+rVV10's_structure_with_the_mean_potentials_aligned": {"r²SCAN+rVV10": {"valence_band_top_eV": 0.0, "conduction_band_bottom_eV": 0.44}, "HSE06": {"valence_band_top_eV": -0.16, "conduction_band_bottom_eV": 0.44}}, "host_static_permittivity_in_r²SCAN_principal_values": [27.1, 157.0, 159.9], "r²SCAN+rVV10": {"moments_and_shares": "within VASP's atomic spheres", "nearest_atoms_of_the_replaced_atom_Å": {"Te": [3.05, 3.06, 3.09, 3.22, 3.22, 3.24]}, "by_charge": {"0": {"nearest_atoms_Å": {"Te": [2.7, 2.7, 2.71, 2.76, 2.77, 2.79]}, "guest_off_its_site_Å": 0.31, "largest_move_of_a_host_atom_Å": 0.56, "the_cell's_moment_μB": 0, "highest_filled_orbital": {"eV": -0.19, "percent_on_the_guest": 8}, "lowest_empty_orbital": {"eV": 0.52, "percent_on_the_guest": 26}}}}, "HSE06": {"moments_and_shares": "Hirshfeld's and Voronoi's, in our DFT code", "nearest_atoms_of_the_replaced_atom_Å": {"Te": [3.04, 3.06, 3.08, 3.21, 3.21, 3.23]}, "by_charge": {"0": {"nearest_atoms_Å": {"Te": [2.67, 2.67, 2.69, 2.72, 2.72, 2.75]}, "guest_off_its_site_Å": 0.34, "largest_move_of_a_host_atom_Å": 0.6, "the_cell's_moment_μB": 0, "highest_filled_orbital": {"eV": -0.19, "percent_on_the_guest": 3}, "lowest_empty_orbital": {"eV": 0.86, "percent_on_the_guest": 8}}}}, "DD-RSH-CAM": {"moments_and_shares": "Hirshfeld's and Voronoi's, in our DFT code", "nearest_atoms_of_the_replaced_atom_Å": {"Te": [3.05, 3.06, 3.09, 3.22, 3.22, 3.24]}, "by_charge": {"0": {"nearest_atoms_Å": {"Te": [2.67, 2.67, 2.69, 2.73, 2.73, 2.76]}, "guest_off_its_site_Å": 0.35, "largest_move_of_a_host_atom_Å": 0.61, "the_cell's_moment_μB": 0, "highest_filled_orbital": {"eV": -0.23, "percent_on_the_guest": 2}, "lowest_empty_orbital": {"eV": 0.67, "percent_on_the_guest": 8}}}}}, "structure": {"host": {"relaxed_in": "r²SCAN+rVV10", "relaxed_by": "our DFT code", "cell": {"a": 7.526, "b": 4.339, "c": 10.692, "beta": 103.61}, "sites": [["Bi", "2m", 0.3967, 0, 0.1951], ["Sb", "2n", 0.1013, 0.5, 0.8084], ["Te", "1a", 0, 0, 0], ["Te", "1e", 0.5, 0.5, 0], ["Te", "2m", 0.2064, 0, 0.646], ["Te", "2n", 0.2771, 0.5, 0.3604]], "starting_structure": "an ordered model of a disordered alloy, made by putting other elements into a structure from the Materials Project or the Crystallography Open Database and relaxing it with the learned potential PET-OMat"}, "defect_in_r²SCAN+rVV10": {"supercell_vectors_Å": [[-7.526, 8.678, 0.004], [5.016, 4.339, 10.388], [2.51, 8.678, -10.393]], "the_16_nearest_atoms_from_the_guest_by_charge_Å": {"0": [["Te", 2.15, 0.0, 1.63], ["Te", -1.12, -1.81, 1.66], ["Te", -1.11, 1.83, 1.67], ["Te", 1.12, -1.96, -1.59], ["Te", 1.11, 1.98, -1.58], ["Te", -2.3, 0.01, -1.59], ["Sb", 3.7, -2.17, 0.25], ["Sb", 3.71, 2.17, 0.24], ["Sb", -3.74, -2.12, 0.24], ["Bi", 0.0, -4.3, 0.3], ["Sb", -3.72, 2.15, 0.25], ["Bi", -0.03, 4.34, 0.29], ["Sb", -1.29, -2.17, -3.69], ["Bi", 2.5, 0.0, -3.76], ["Sb", -1.3, 2.18, -3.73], ["Te", -4.92, 0.0, 1.96]]}}}, "notes": {"on all the methods": ["Charges from +2 to −2 were calculated, in a supercell of 50 atoms whose images lie 11.5 Å apart. There, at one mean-value k-point, away from Γ, VASP relaxed 53 defect structures with PBEsol, and then, with r²SCAN+rVV10, the best at each charge that the defect held. A relaxation stops, often at its first step in the second functional, once it is predicted to gain under 4 meV more in the first or 8 meV in the second (16 after its first step), and that gain is counted. One that runs out of steps may have up to 50 meV left. The size correction (after Kumagai and Oba) uses a static permittivity of 27 to 160 by axis. Across a direct gap of only 0.47 eV that permittivity may be too large, and so the correction too small. It may also be unconverged. Of the structures in PBEsol, 20 began from random distortions, at charges of 0, −1 and −2. Where PBEsol left other forms near the best there, the lowest few were relaxed in r²SCAN+rVV10 too. That stage found no clearly lower state that is counted.", "An electron that might trap itself beside it wasn't sought.", "Only the nearest neighbours are listed, so longer bonds may be left out.", "Every value leaves out spin–orbit coupling, which in r²SCAN+rVV10 narrows the host's gap by 0.35 eV (78%).", "The host was relaxed with its symmetry kept. On a coarser k-mesh that both codes took, VASP's gap with the supercell's PAW files differs from our DFT code's in HSE06 by −0.069 eV (−11.4%), and in DD-RSH-CAM by −0.055 eV (−11.9%). The conduction-band bottom is set by our DFT code's gap, so depths below it from VASP's cells would change by as much against VASP's own.", "DD-RSH-CAM's share of exact exchange comes from the electronic permittivity in r²SCAN, and wasn't made self-consistent. Fitted to the screening in the random-phase approximation on r²SCAN's bands, its inverse range is 1.17 Å⁻¹.", "Spin–orbit coupling closes the host's gap in r²SCAN, or nearly does, and may invert its bands, so that gap's change may understate how far the edges move.", "The search can still miss a lower structure. In 91 settled defects of a random sample, twelve further random starting structures at each charge that they held lowered the least energy at some Fermi level by over 0.1 eV in 11, in r²SCAN's first supercell. The median of those falls was 0.4 eV (17% of the gap), and the largest 1.9 eV. Counting unstable charges too, 27 of 424 states fell by over 0.1 eV. This record's values include no such further random structures.", "To scale any error here, 0.1 eV is 17% of this crystal's gap in HSE06. The tests and other runs of ours that the methods' notes cite mostly used earlier builds of the programs."], "on r²SCAN+rVV10": ["Aligned by the mean electrostatic potential, HSE06's valence-band top lies 0.16 eV below r²SCAN+rVV10's, and its conduction-band bottom 0.01 eV above r²SCAN+rVV10's, whose gap is 0.44 eV with the supercell's settings. Unless it is said below, a deep level stays put while those edges move, so its depth changes by that edge's shift.", "With r²SCAN+rVV10, VASP also relaxed the states that are stable or nearly so in a larger supercell, of 100 atoms whose images lie 15.1 Å apart, and corrected them likewise. That changed their energies by +0.04 eV at 0, +0.09 eV at −1 and +0.21 eV at −2. In that cell they and the perfect crystal were last relaxed with four k-points in place of one, which by itself changed their energies by up to 0.03 eV, except that a state with a trapped or a widely spread carrier kept one, and takes that change from a state without it. The results include those changes, while the structures are the first cell's. Any other charge takes the change of the nearest one that was repeated. Counting from the valence-band top, the first cell alone gave no level in the gap.", "The defect is neutral at every Fermi level, with no level in the gap. No negative state was found to be stable in the gap (though the crossing (0/−1) lies only 0.08 eV inside the conduction band).", "At a charge of 0, it has 6 Te at 2.70 to 2.79 Å, where Bi had 6 Te at 3.06 to 3.23 Å, and lies 0.3 Å off the site.", "These energies put the crystal 2 meV per atom above its competing phases of other formulas, which is within the functional's error, so it is taken as level with them, which narrows the chemical potentials' range or fixes them.", "Where Rh has a partly filled d or f shell, its levels are less sure, since r²SCAN misplaces such a shell.", "At a charge of −1 and −2, where it isn't stable, the last carriers may be the band's own, which only so small a cell holds near the defect.", "The chemical potentials rest on energies at 0 K in r²SCAN+rVV10, by our DFT code, of the elements, the host and any competing phases, each relaxed within its symmetry and searched for lower magnetic states in small cells. Those phases were picked from lists of known and predicted crystals by earlier calculations and learned potentials' estimates, so one may have been missed. Unmeasured cells that seem to be only the host with a little of the guest weren't counted.", "The potentials depend on a compound of which our lists have no measured structure. If it isn't really so stable, the defect would usually cost less."], "on HSE06": ["Our DFT code then relaxed the perfect cell and three of the defect's structures in HSE06, on the same lattice but without dispersion forces. The perfect cell's atoms moved by up to 0.05 Å, which gained 0.05 eV, and the defect's structures were given the same moves beforehand. The valence-band top and the gap of 0.63 eV are HSE06's by our DFT code for the crystal's own cell, whose atoms were relaxed likewise, but on a k-mesh and with its symmetry kept. That widened the gap by 0.03 eV.", "At each structure's end our DFT code searched for a lower electronic state, with the net spin free. The atoms were held in that search, so it can miss a state that is lower only once they have moved. For the states that count it found none more than 0.03 eV lower.", "With r²SCAN+rVV10, VASP also relaxed the states that are stable or nearly so in a larger supercell, of 100 atoms whose images lie 15.1 Å apart, and corrected them likewise. That changed their energies by +0.04 eV at 0, +0.09 eV at −1 and +0.21 eV at −2. In that cell they and the perfect crystal were last relaxed with four k-points in place of one, which by itself changed their energies by up to 0.03 eV, except that a state with a trapped or a widely spread carrier kept one, and takes that change from a state without it. HSE06 wasn't run in that cell, and its energies at those charges are given the same changes. Any other charge takes the change of the nearest one that was repeated.", "The defect is neutral at every Fermi level, with no level found in the gap. No positive state was found to be stable in the gap. No negative state was found to be stable in the gap (though the crossing (0/−1) lies only 0.08 eV inside the conduction band).", "Counting from the valence-band top, the study from r²SCAN+rVV10's energies, in HSE06's gap of 0.60 eV on r²SCAN's structure, has no level in the gap.", "At a charge of 0, it has 6 Te at 2.67 to 2.75 Å, where Bi had 6 Te at 3.06 to 3.22 Å, and lies 0.3 Å off the site.", "The defect's own relaxation in HSE06 gained 0.04 eV at 0, 0.06 eV at −1 and 0.04 eV at −2.", "Where Rh has a partly filled d or f shell, its levels are less sure, since its starting structures and spins come from semilocal functionals, and a hybrid too can misplace such a shell."], "on DD-RSH-CAM": ["Our DFT code then relaxed the perfect cell and three of the defect's structures in DD-RSH-CAM, on the same lattice but without dispersion forces. The perfect cell's atoms moved by up to 0.02 Å, which gained 0.00 eV, and the defect's structures were given the same moves beforehand. The valence-band top and the gap of 0.47 eV are DD-RSH-CAM's by our DFT code for the crystal's own cell, whose atoms were relaxed likewise, but on a k-mesh and with its symmetry kept. That widened the gap by 0.01 eV. DD-RSH-CAM's share of exact exchange falls from 100% at short range to 3% at long range, which is the inverse of the crystal's electronic permittivity, and is half way between at 0.4 Å.", "At each structure's end our DFT code searched for a lower electronic state, with the net spin free. The atoms were held in that search, so it can miss a state that is lower only once they have moved. For the states that count it found none more than 0.03 eV lower.", "With r²SCAN+rVV10, VASP also relaxed the states that are stable or nearly so in a larger supercell, of 100 atoms whose images lie 15.1 Å apart, and corrected them likewise. That changed their energies by +0.04 eV at 0, +0.09 eV at −1 and +0.21 eV at −2. In that cell they and the perfect crystal were last relaxed with four k-points in place of one, which by itself changed their energies by up to 0.03 eV, except that a state with a trapped or a widely spread carrier kept one, and takes that change from a state without it. DD-RSH-CAM wasn't run in that cell, and its energies at those charges are given the same changes. Any other charge takes the change of the nearest one that was repeated.", "The defect is neutral at every Fermi level, with no level found in the gap. No positive state was found to be stable in the gap. No negative state was found to be stable in the gap (though the crossing (0/−1) lies only 0.03 eV inside the conduction band).", "Counting from the valence-band top, the study from r²SCAN+rVV10's energies, in HSE06's gap of 0.6 eV, has no level in the gap.", "At a charge of 0, it has 6 Te at 2.67 to 2.76 Å, where Bi had 6 Te at 3.06 to 3.23 Å, and lies 0.3 Å off the site.", "The defect's own relaxation in DD-RSH-CAM gained 0.03 eV at 0, 0.07 eV at −1 and 0.02 eV at −2.", "Where Rh has a partly filled d or f shell, its levels are less sure, since its starting structures and spins come from semilocal functionals, and a hybrid too can misplace such a shell."]}, "run_times": ["HSE06 single point, with a search for lower states, in our DFT code (50 atoms): 285 s on 8 vCPUs (AMD EPYC).", "HSE06 relaxation, with a search for lower states, in our DFT code, 4 runs (50 atoms): 371 to 859 s each on 8 vCPUs (AMD EPYC).", "HSE06 band edges of the host in our DFT code, 2 runs (10 atoms): 15 to 25 s each on 16 vCPUs (Intel Xeon).", "HSE06 relaxation of the host's own cell in our DFT code (10 atoms): 47 s on 8 vCPUs (AMD EPYC).", "DD-RSH-CAM single point, with a search for lower states, in our DFT code (50 atoms): 1,523 s on 8 vCPUs (Intel Xeon).", "DD-RSH-CAM relaxation, with a search for lower states, in our DFT code, 4 runs (50 atoms): 581 to 1,377 s each on 8 vCPUs (AMD EPYC, Intel Xeon).", "DD-RSH-CAM band edges of the host in our DFT code, 2 runs (10 atoms): 16 to 29 s each on 16 vCPUs (Intel Xeon).", "DD-RSH-CAM relaxation of the host's own cell in our DFT code (10 atoms): 58 s on 8 vCPUs (AMD EPYC).", "HSE06 single point of a reference in our DFT code, 2 runs (1 to 2 atoms): 16 to 48 s each on 8 vCPUs (AMD EPYC, Intel Xeon).", "r²SCAN+rVV10 single point, with a search for lower states, in our DFT code, 2 runs (50 atoms): 82 to 93 s each on 8 vCPUs (AMD EPYC, Intel Xeon).", "r²SCAN+rVV10 single point of a reference in our DFT code, 2 runs (1 to 2 atoms): 3 to 14 s each on 8 vCPUs (AMD EPYC, Intel Xeon)."]}